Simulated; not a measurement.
{"formula": "C8H16FeN4Na2O4S2", "space_group": "P2_1/c", "property": "band gap", "method": {"name": "HSE06, without phonons or spin–orbit coupling, but for the values that name the coupling", "program": "dft", "known_error": "In our tests on eight compounds of Cr, Fe, Co or Ni without moments, HSE06's gap was always wider than the measured one, by 0.5 to 2.3 eV, about as much as it lay above plain r²SCAN's."}, "notes": ["If this gap lies between the filled and the empty d levels of Fe, HSE06 may overstate it, since in pyrite it sets such levels over 1 eV farther apart than GW does (Zhang and Jiang, 2021, Front. Chem. 9, 747972).", "Coordinates of k are in the reciprocal axes of the conventional cell."], "structure": {"cell": {"a": 6.697, "b": 8.435, "c": 14.067, "beta": 111.62}, "sites": [["Na", "2a", 0, 0, 0], ["Na", "2b", 0.5, 0, 0], ["Fe", "2c", 0, 0, 0.5], ["C", "4e", 0.0988, 0.175, 0.7265], ["C", "4e", 0.1613, 0.1744, 0.4829], ["C", "4e", 0.2304, 0.5823, 0.113], ["C", "4e", 0.3126, 0.5782, 0.8669], ["O", "4e", 0.1663, 0.6799, 0.4346], ["O", "4e", 0.3631, 0.5289, 0.6355], ["N", "4e", 0.2495, 0.2139, 0.9687], ["N", "4e", 0.3642, 0.6377, 0.1846], ["H", "4e", 0.0298, 0.252, 0.7686], ["H", "4e", 0.1364, 0.0593, 0.7631], ["H", "4e", 0.2419, 0.2271, 0.7198], ["H", "4e", 0.2733, 0.04, 0.3348], ["H", "4e", 0.3391, 0.6614, 0.8134], ["H", "4e", 0.3762, 0.6401, 0.656], ["H", "4e", 0.4531, 0.5746, 0.9372], ["H", "4e", 0.4478, 0.0306, 0.1966], ["S", "4e", 0.0994, 0.655, 0.8988]], "relaxed_in": "r²SCAN+rVV10", "starting_structure": "a measured one from the Crystallography Open Database"}, "values": {"band_gap_eV": 5.22, "gap_type": "direct", "valence_top_at": "zone-boundary point k = (0.5, 0, 0)", "conduction_bottom_at": "zone-boundary point k = (0.5, 0, 0)", "least_direct_gap_eV": 5.22, "band_gap_with_spin_orbit_eV": 5.22}, "ground_state": {"method": "r²SCAN+rVV10", "program": "dft", "energy_above_hull_meV_per_atom": 220, "band_gap_eV": 3.35, "magnetic_order": "none"}, "notes_on_the_results": {"notes": ["The valence bands are as high at the zone-boundary point k = (0.5, 0, −0.5), to within 0.01 eV.", "Spin–orbit coupling doesn't change the gap in r²SCAN on this structure, and so is taken not to change HSE06's.", "The remaining notes are on the crystal's structure and ground state.", "Its volume ends 6% smaller than in the measured structure from which it began. The calculation leaves out thermal and zero-point expansion."]}, "run_times": {"this_property": ["HSE06 single point with band energies (74 atoms, 12 k-points, bands at 6 k-points): 33 s on 32 vCPUs (AMD EPYC).", "r²SCAN single point, 2 runs (74 atoms): 8 s (18 k-points) and 22 s (60 k-points) on 16 vCPUs (AMD EPYC).", "r²SCAN single point with band energies, 2 runs (74 atoms, 18 k-points): 21 s (bands at 25 k-points) and 25 s (bands at 44 k-points) on 16 vCPUs (AMD EPYC).", "r²SCAN+SOC single point with band energies (74 atoms, 18 k-points, with a search for the band edges over many further k-points): 41 s on 16 vCPUs (AMD EPYC).", "Together these used 49 vCPU-minutes.", "Of these, the runs added for a study of the band edges with spin–orbit coupling (methods run: r²SCAN, r²SCAN+SOC) used 31 vCPU-minutes.", "A calculation may also rest on runs that weren't added for it."]}}